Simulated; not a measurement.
{"formula": "TiV2Au", "space_group": "Ama2", "property": "orbital make-up of the electronic states", "method": {"name": "r²SCAN, with Löwdin's projections of the states", "program": "our DFT code", "known_error": "In our tests on 61 crystals, our DFT code and VASP agreed within 0.05 eV on a centre and 1 point on a share nine times in ten, but another choice of orbitals often changes a share by 10 to 60% of itself, and typically moves a centre by 0.1 eV, or by 0.3 for an early metal's d and 0.7 for a metal's p."}, "notes": ["Our DFT code projects the states on free atoms' orbitals, made orthogonal by Löwdin's method, and our own script averages over energy, so counts and shares are approximate.", "A shell's centre is the mean energy of the middle 80% of its filled states, over all its element's atoms, and its marks are the means around their 10% and 90% points. Its count includes its share of the bonds, so a formally empty shell has one too.", "Energies are from the Fermi level, and states are counted down to −12 eV, or −17 for Ti 3d and V 3d. A shell may have gaps between its marks, so its centre is a mean and needn't be a level. Weight in a distant band can pull a mark far out, and the centre too.", "Densities of states are of both spins, and are converged to about 5%, except beside narrow peaks and in dips. Those at the Fermi level are averaged over about 0.1 eV, so beside a steep edge they take in its tail.", "The rest of the states lies in shells that aren't named, such as most elements' outer s, or in no orbital, as between the atoms. Most metals' empty p shells aren't projected on, so their neighbours' counts and shares take in part of that weight.", "These states are calculated without spin–orbit coupling, which would split Au 5d.", "The remaining notes are on the crystal's structure and ground state.", "r²SCAN can give a metal moments that are too large, or that the real one lacks, and can choose the wrong order."], "caution": "The crystal's structure or ground state is in some doubt; see the notes after the results.", "values": {"filled_shells": {"Ti 3d": {"electrons_per_atom": 3.0, "centre_eV": -1.6, "lower_mark_eV": -5.1, "upper_mark_eV": -0.4}, "V 3d": {"electrons_per_atom": 4.0, "centre_eV": -1.35, "lower_mark_eV": -4.1, "upper_mark_eV": -0.4}, "Au 5d": {"electrons_per_atom": 9.4, "centre_eV": -5.79, "lower_mark_eV": -6.2, "upper_mark_eV": -4.7}}, "states_at_the_fermi_level_per_eV_per_atom": 0.84, "mean_states_per_eV_per_atom_in_ranges_from_the_fermi_level": {"−1.5 to 0 eV": 1.34, "−0.3 to 0 eV": 0.9, "0 to 0.3 eV": 0.9, "0 to 1.5 eV": 0.97}, "shares_at_the_fermi_level_percent": {"V 3d": 68, "Ti 3d": 19, "Au 5d": 4, "the rest": 9}, "states_at_the_fermi_level_per_eV_per_atom_of_its_element": {"Ti 3d": 0.63, "V 3d": 1.14, "Au 5d": 0.12}}, "structure": {"cell": {"a": 4.937, "b": 7.052, "c": 6.985}, "sites": [["Ti", "4b", 0.25, 0.1297, 0], ["V", "4a", 0, 0, 0.3873], ["V", "4b", 0.25, 0.3827, 0.2502], ["Au", "4b", 0.25, 0.256, 0.6278]], "relaxed_in": "r²SCAN", "starting_structure": "a calculated one from the Open Quantum Materials Database"}, "ground_state": {"method": "r²SCAN", "program": "our DFT code", "energy_above_hull_meV_per_atom": 14, "magnetic_order": "antiferromagnetic", "kind_of_order_is_decided_in_this_method": false}, "notes_on_the_results": {"notes": ["Within 1.5 eV of the Fermi level the density of states, per eV and atom and averaged over about 0.1 eV, is highest (1.96) at −1.40 eV. It stays above half of that from −1.83 to −0.48 eV, which reaches beyond those 1.5 eV. Within 1.5 eV of the Fermi level it is lowest (0.77) at +1.25 eV.", "The remaining notes are on the crystal's structure and ground state.", "The magnetic order is undecided, since the lowest states are too close to rank with confidence."]}, "run_times": {"this_property": ["Our DFT code, r²SCAN single point with density of states (8 atoms, 7×7×7 k-mesh, 13×13×13 k-mesh for the density of states, spin-polarised): 4.8 min on 16 vCPUs (AMD EPYC)."]}}